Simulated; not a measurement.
{"formula": "MnH2I2", "space_group": "C2/m", "property": "orbital make-up of the electronic states", "method": {"name": "r²SCAN+U+rVV10 (U = 1.7 eV on Mn), with Löwdin's projections of the states", "program": "our DFT code", "known_error": "In our tests on eleven compounds of Cr to Ni, VASP's U, which acts on other orbitals than our DFT code's, gave the d states 1 to 9 points more of the valence edge, in one made the lowest empty state another band's, and moved the d states' centre up by up to 0.4 eV and the anion's p down by up to 0.6 in the five where those were compared, while another choice of orbitals often changes a share by 10 to 60% of itself."}, "notes": ["Our DFT code projects the states on free atoms' orbitals, made orthogonal by Löwdin's method, and our own script averages over energy, so counts and shares are approximate.", "A shell's centre is the mean energy of the middle 80% of its filled states, over all its element's atoms, and its marks are the means around their 10% and 90% points. Its count includes its share of the bonds, so a formally empty shell has one too.", "Energies are from the valence-band top, and states are counted down to −12 eV, or −17 for I 5p. A shell may have gaps between its marks, so its centre is a mean and needn't be a level. Weight in a distant band can pull a mark far out, and the centre too.", "The U lowers the filled states of the shell that it acts on and raises the empty ones, so these figures depend on its size.", "The shares of the highest filled and the lowest empty state are means over any states that are degenerate with them. Those within 0.3 eV can differ, since a flatter band nearby can outweigh that state.", "The rest of the states lies in shells that aren't named, such as most elements' outer s, or in no orbital, as between the atoms. Most metals' empty p shells aren't projected on, so their neighbours' counts and shares take in part of that weight.", "These states are calculated without spin–orbit coupling, which would split I 5p.", "The remaining notes are on the crystal's structure and ground state.", "In our tests on five chlorides and bromides, the gap in r²SCAN with a U was up to 1.5 eV too narrow.", "With spin–orbit coupling a gap in r²SCAN+U+rVV10 is usually too narrow, so it needn't be nearer the real one than the gap without.", "r²SCAN+U+rVV10 can choose the wrong magnetic order, or give one to a crystal that really has none."], "caution": "The crystal's structure or ground state is in some doubt; see the notes after the results.", "structure": {"cell": {"a": 7.171, "b": 4.147, "c": 8.98, "beta": 90.4}, "sites": [["Mn", "2a", 0, 0, 0], ["H", "4i", 0.0433, 0, 0.5231], ["I", "4i", 0.3319, 0, 0.8142]], "relaxed_in": "r²SCAN+U+rVV10 (U = 1.7 eV on Mn)", "starting_structure": "a calculated one from the Alexandria database"}, "values": {"filled_shells": {"Mn 3d": {"electrons_per_atom": 5.2, "centre_eV": -3.93, "lower_mark_eV": -4.4, "upper_mark_eV": -2.0}, "H 1s": {"electrons_per_atom": 1.0, "centre_eV": -4.85, "lower_mark_eV": -5.0, "upper_mark_eV": -4.4}, "I 5p": {"electrons_per_atom": 5.5, "centre_eV": -1.99, "lower_mark_eV": -3.8, "upper_mark_eV": -0.6}}, "shares_within_0.3_eV_of_the_valence_band_top_percent": {"I 5p": 87, "Mn 3d": 12, "the rest": 1}, "shares_within_0.3_eV_of_the_conduction_band_bottom_percent": {"Mn 3d": 84, "I 5p": 1, "the rest": 15}, "shares_of_the_highest_filled_state_percent": {"I 5p": 87, "Mn 3d": 12}, "shares_of_the_lowest_empty_state_percent": {"Mn 3d": 80, "H 1s": 1, "I 5p": 1, "the rest": 18}, "other_spins_edge_below_the_valence_band_top_eV": 0.52, "other_spins_edge_above_the_conduction_band_bottom_eV": 0.32, "top_and_bottom_have_opposite_spins": true}, "ground_state": {"method": "r²SCAN+U+rVV10", "program": "our DFT code", "energy_above_hull_meV_per_atom": 15, "magnetic_order": "ferromagnetic", "kind_of_order_is_decided_in_this_method": false}, "notes_on_the_results": {"notes": ["The remaining notes are on the crystal's structure and ground state.", "The magnetic order is undecided, since the lowest states are too close to rank with confidence."]}, "run_times": {"this_property": ["Our DFT code, r²SCAN+U+rVV10 single point with density of states (5 atoms, 147 k-points, 1,792-point k-mesh for the density of states, spin-polarised): 47 s on 16 vCPUs (Intel Xeon)."]}}